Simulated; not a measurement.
{"formula": "La4RhSn", "space_group": "P2_1/m", "property": "orbital make-up of the electronic states", "method": {"name": "r²SCAN, with Löwdin's projections of the states", "program": "our DFT code", "known_error": "In our tests on 61 crystals, our DFT code and VASP agreed within 0.05 eV on a centre and 1 point on a share nine times in ten, but another choice of orbitals often changes a share by 10 to 60% of itself, and typically moves a centre by 0.1 eV, or by 0.3 for an early metal's d and 0.7 for a metal's p."}, "notes": ["Our DFT code projects the states on free atoms' orbitals, made orthogonal by Löwdin's method, and our own script averages over energy, so counts and shares are approximate.", "A shell's centre is the mean energy of the middle 80% of its filled states, over all its element's atoms, and its marks are the means around their 10% and 90% points. Its count includes its share of the bonds, so a formally empty shell has one too.", "Energies are from the Fermi level, and states are counted down to −12 eV, or −17 for La 5d, Sn 5s and Sn 5p. A shell may have gaps between its marks, so its centre is a mean and needn't be a level. Weight in a distant band can pull a mark far out, and the centre too.", "Densities of states are of both spins, and are converged to about 5%, except beside narrow peaks and in dips. Those at the Fermi level are averaged over about 0.1 eV, so beside a steep edge they take in its tail.", "The rest of the states lies in shells that aren't named, such as most elements' outer s, or in no orbital, as between the atoms. Most metals' empty p shells aren't projected on, so their neighbours' counts and shares take in part of that weight.", "The d shell of La is wide enough to take in part of the neighbours' states, so its weight in the filled states and at the Fermi level can be too high.", "The f shell of La is empty in the free atom, so its count is mixed in from other states, and its weight in the filled states and at the Fermi level depends much on the projection.", "These states are calculated without spin–orbit coupling, which would split Sn 5p."], "caution": "The crystal's structure or ground state is in some doubt; see the notes after the results.", "values": {"filled_shells": {"La 5d": {"electrons_per_atom": 2.1, "centre_eV": -1.56, "lower_mark_eV": -3.6, "upper_mark_eV": -0.2}, "La 4f": {"electrons_per_atom": 0.1, "centre_eV": -1.55, "lower_mark_eV": -3.0, "upper_mark_eV": -0.2}, "Rh 4d": {"electrons_per_atom": 8.2, "centre_eV": -2.76, "lower_mark_eV": -3.2, "upper_mark_eV": -2.1}, "Sn 5s": {"electrons_per_atom": 1.4, "centre_eV": -7.01, "lower_mark_eV": -7.2, "upper_mark_eV": -6.2}, "Sn 5p": {"electrons_per_atom": 3.0, "centre_eV": -1.64, "lower_mark_eV": -2.7, "upper_mark_eV": -0.7}}, "states_at_the_fermi_level_per_eV_per_atom": 0.69, "mean_states_per_eV_per_atom_in_ranges_from_the_fermi_level": {"−1.5 to 0 eV": 0.8, "−0.3 to 0 eV": 0.91, "0 to 0.3 eV": 0.88, "0 to 1.5 eV": 1.34}, "shares_at_the_fermi_level_percent": {"La 5d": 68, "La 4f": 7, "Sn 5p": 6, "Rh 4d": 5, "Sn 5s": 1, "the rest": 13}, "states_at_the_fermi_level_per_eV_per_atom_of_its_element": {"La 5d": 0.71, "La 4f": 0.072, "Rh 4d": 0.2, "Sn 5s": 0.024, "Sn 5p": 0.26}}, "structure": {"cell": {"a": 6.432, "b": 7.209, "c": 8.431, "beta": 95.82}, "sites": [["La", "2e", 0.0977, 0.25, 0.0632], ["La", "2e", 0.8408, 0.25, 0.6231], ["La", "4f", 0.3961, 0.5044, 0.7778], ["Rh", "2e", 0.6695, 0.25, 0.9383], ["Sn", "2e", 0.2843, 0.25, 0.4425]], "relaxed_in": "r²SCAN", "starting_structure": "a calculated one from the Alexandria database"}, "ground_state": {"method": "r²SCAN", "program": "our DFT code", "energy_above_hull_meV_per_atom": 66, "magnetic_order": "antiferromagnetic"}, "notes_on_the_results": {"notes": ["Within 1.5 eV of the Fermi level the density of states, per eV and atom and averaged over about 0.1 eV, is highest (1.98) at the upper end of that range. Within 1.5 eV of the Fermi level it is lowest (0.46) at −1.05 eV.", "The remaining notes are on the crystal's structure and ground state.", "DFT often gives a metal weak moments that the real one lacks, so this one's may not be real."]}, "run_times": {"this_property": ["Our DFT code, r²SCAN single point with density of states, 2 runs (12 atoms, 150 k-points, 792-point k-mesh for the density of states, spin-polarised): 6.8 to 9.4 min each on 16 vCPUs."]}}